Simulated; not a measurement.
{"step": "SiH3N(CH3)2* → SiH2N(CH3)2* + H*", "covered_by": "O*, 22 in the cell, or 16.3 a nm²", "face": "Mo₃Si(110)", "about": "Part of a network of reactions for the thermal atomic layer deposition of Mo3Si on itself. The slab was cut from the crystal at rev-vdW-DF2's lattice (a = 4.891 Å), and is 6.7 Å thick, with its lowest 44% of atoms held and Si outermost. In rev-vdW-DF2 it had the lowest surface energy of 15 endings of 5 low-index faces that aren't polar, each in its smallest cell, at chemical potentials midway between those of the film's equilibria with its two neighbouring solids. In rev-vdW-DF2's tests of this slab with Cl, CO and an adatom, a finer k-mesh than the energies' moved an energy of adsorption by up to 0.008 eV (0.5%), a wider cell (where the site was the same) by 0.005 eV (0.3%), and more held layers by 0.05 eV (3.1%), where the percentages are of those energies' mean size.", "method": "Plane-wave PAW DFT in our DFT code. rev-vdW-DF2 made the structures and vibrations, from starts that learned potentials proposed, and r²SCAN+rVV10, optB88-vdW and RPBE are single points on those structures. optB88-vdW is close kin to rev-vdW-DF2, so their agreement shows little. RPBE has no dispersion, so it binds large fragments too weakly, to the slab and to each other. A star marks what is adsorbed. Energies are electronic, with no zero-point energy unless they say so. PET-MAD ran with D3 dispersion. The slab is Mo48Si24, with its lowest 32 atoms held, in a cell of 1.35 nm² by 25 Å, with a dipole correction. Its k-mesh is 2×2 shifted for structures and 3×3 shifted for energies, which are extrapolated from a Gaussian smearing of 0.2 eV. Each energy had a search for lower electronic states. rev-vdW-DF2's also tested for a magnet, and the other methods have spin only where it found one. In a bond or a structure the slab's atoms are marked (s) and the layer's (l), and z is from the slab's highest atom under the layer alone. Atoms count as bonded within 1.22 times the sum of their covalent radii plus 0.1 Å, and hollows of different stacking aren't told apart. Wavenumbers are with the slab held still, so by the reduced mass the stretch of a bond to one of its atoms is too low, by up to about half where that atom is much the lighter. The layer is held still too, so the stretch of a heavy atom's bond to one of its light atoms can be several times too low. The layer's copies are spectators, and whatever the equation names is added to them. Every structure has that same count, which stay whole on the slab but are arranged anew, and its energy is taken against the layer alone, as its own search arranged it, which needn't be the lowest way. What is added can squeeze the spectators into the rest of a small cell, which can cost more than on a wide face at this coverage. Only a metal atom that is added, bare or in a complex, may bond to spectators, and not if one of its ligands is their like. Any other bond to one counts as another species, and so as another step. Whether such a layer would form, or last at a process's temperature, isn't tested here. Each reactant and product is at its lowest found, in a cell of its own with the whole layer. But SiH3N(CH3)2* was sought by landing the free molecule, so a lower form may lie behind a barrier. A path may pass through such a form, and the values still count from the given one.", "the_layer_alone_in_rev-vdW-DF2": {"copies_by_their_bonds": {"O to 2 Mo and 1 Si": 15, "O to 1 Mo and 1 Si": 4, "O to 2 Si": 2, "O to 3 Mo and 1 Si": 1}, "copies_under_a_slab_atom": 1, "it_rebuilds_the_face": "It moves atoms of the slab by up to about 1.4 Å."}, "search": "The learned potential PET-MAD began 18 scans and 40 guesses with the bonds half made, tried tops in 112 further arrangements of the spectators, and refined the lowest. DFT tried 2 of its lowest paths, and a lower one may exist. Moves between sites, of the spectators too, are taken to be faster than the step.", "known_errors": ["Against 15 barriers of small molecules on Ru, Rh, Ir and NiAl, derived from measurements (three are those of functionals that match molecular beams, one of them RPBE), the mean absolute error was 0.41 eV (46% of the mean size) in rev-vdW-DF2, 0.50 (55%) in r²SCAN+rVV10, 0.35 (39%) in optB88-vdW and 0.16 (18%) in RPBE. On average rev-vdW-DF2 put the 7 from the gas 0.56 eV (77%) too low, the 5 splittings on the surface 0.29 eV (31%) too low and the 3 recombinations 0.28 eV (22%) too high. In rev-vdW-DF2, 29 differences between them of over 0.2 eV (0.87 on average) were 58% off, and 86% had the right sign. So rev-vdW-DF2 missed our pass mark (0.2 eV and 25%, with differences under 50% off and 85% right in sign). RPBE met it. Trends between faces are barely tested. No measured case had a halogen, a precursor or a large ligand, or was on Mo or a silicide.", "That check is of clean faces. Among spectators only two values were checked, water's binding among O on Ru and CO's barrier to burning among O on Rh (with 0.44 of a layer, against the measured 0.5), and the mean absolute error was 0.18 eV (20% of the mean size) in rev-vdW-DF2, 0.33 (37%) in r²SCAN+rVV10, 0.18 (21%) in optB88-vdW and 0.27 (30%) in RPBE. These are too few for a pass.", "A lower arrangement may exist. A fragment that is no step's reactant has seldom had such a start.", "Of 161 random states and tops on covered faces, a search twice as long from another seed found one lower by over 0.1 eV for 29 (18%), by 1.12 eV at most, and only a higher one for 25. It found one for 1 of the 2 that had none.", "In 14 random cases with no spin in the narrower cells, VASP's r²SCAN+rVV10 gave the saddles' heights over their two ends within 0.008 eV of this program's on average (1.0% of their mean size), and 0.04 eV at worst."], "outcome": "The top is a saddle that was converged on DFT's forces, with a negative curvature along its mode. DFT relaxations from its two sides gave the structures before and after it. Those could stop at 0.05 eV/Å, so either may be a shelf and no true minimum.", "top_above_the_reactants_eV": {"covered": {"rev-vdW-DF2": 1.34, "r²SCAN+rVV10": 1.37, "optB88-vdW": 1.21, "RPBE": 1.44, "range": "0.23 eV, 17% of their mean size (0.16 eV without RPBE)"}, "clean": {"rev-vdW-DF2": 0.13, "r²SCAN+rVV10": 0.16, "optB88-vdW": 0.13, "RPBE": 0.13}}, "top_above_the_free_molecule_eV": {"covered": {"rev-vdW-DF2": -0.88, "r²SCAN+rVV10": -1.04, "optB88-vdW": -1.29, "RPBE": 0.51, "range": "1.80 eV, 194% of their mean size (0.41 eV without RPBE)", "signs": "differ, but only by RPBE's"}, "clean": {"rev-vdW-DF2": -2.13, "r²SCAN+rVV10": -2.3, "optB88-vdW": -1.96, "RPBE": -0.97}}, "rise_of_the_top_from_the_clean_face_eV": {"rev-vdW-DF2": 1.25, "r²SCAN+rVV10": 1.26, "optB88-vdW": 0.68, "RPBE": 1.48, "range": "0.80 eV, 69% of their mean size (0.58 eV without RPBE)", "signs": "agree"}, "rates": {"about": "By transition-state theory, at kT/h over the highest in free energy of the top and the two sides, with no tunnelling, diffusion or count of equivalent paths. Where two fragments meet, a constant is per site, and is to be multiplied by both coverages. The adsorbate's atoms vibrate harmonically on a rigid slab, with imaginary modes and those under 50 cm⁻¹ raised to that, which understates the entropy of what is loosely bound. They leave out the layer's own vibrations and the entropy of its arrangements. The products apart have no energy here, so no rise to them is counted.", "°C": [200, 300, 400], "forward": {"rev-vdW-DF2_zero_point_change_to_the_top_eV": -0.13, "rev-vdW-DF2_prefactor_over_the_top_at_300_°C_per_s": "6.8e+12", "log10_rate_constant_per_s": {"rev-vdW-DF2": [-0.1, 2.2, 3.8], "r²SCAN+rVV10": [-0.5, 1.9, 3.6], "optB88-vdW": [1.3, 3.3, 4.8], "RPBE": [-1.2, 1.3, 3.1], "range": [2.5, 2.0, 1.7], "range_without_RPBE": [1.8, 1.4, 1.2]}}, "from_the_gas": {"about": "Of an ideal gas that is trapped at every collision, and then either leaves or takes this step, on 15 sites a nm². It assumes a free way to where the path begins, which may be a ready hole in the layer, so the real chance may be orders of magnitude lower.", "collisions_per_site_and_s_at_10_Pa": [9300.0, 8500.0, 7800.0], "log10_chance_per_collision_if_the_way_in_is_free": {"rev-vdW-DF2": [0.0, 0.0, 0.0], "r²SCAN+rVV10": [0.0, 0.0, 0.0], "optB88-vdW": [0.0, 0.0, 0.0], "RPBE": [-11.2, -10.2, -9.4], "range": [11.2, 10.2, 9.4], "range_without_RPBE": [0.0, 0.0, 0.0]}}}, "in_rev-vdW-DF2": {"apart": {"SiH3N(CH3)2*": "N to 1 Si"}, "along_the_path": {"before": {"eV_against_the_top_on_the_structures_mesh": -1.39, "parting_Si10–H13_Å": 1.47, "bonded": "N to 1 Si"}, "top": {"eV_against_the_top_on_the_structures_mesh": 0.0, "parting_Si10–H13_Å": 1.92, "bonded": "N to 1 Si; H to 1 Si"}, "after": {"eV_against_the_top_on_the_structures_mesh": -0.2, "parting_Si10–H13_Å": 2.81, "bonded": "N to 1 Si; H to 1 Si"}}, "at_the_top": {"bonds_to_the_slab_Å": {"N5–Si(s)": [1.86], "H13–Si(s)": [1.62]}, "own_bonds_Å": {"C1–N5": 1.51, "N5–C6": 1.51, "N5–Si10": 1.9, "Si10–H11": 1.5, "Si10–H12": 1.5}, "bader_charge_e": -0.39, "bader_charges_e": {"C1": 0.24, "N5": -1.53, "C6": 0.23, "Si10": 2.08}, "work_function_eV": {"the_layer_alone": 6.2, "with_it": 4.48}, "moment_of_the_cell_μB": 0.77, "wavenumbers_cm-1": "564i 67 84 140 173 216 232 261 278 308 327 360 468 602 638 754 838 857 908 962 1086 1089 1169 1203 1328 1389 1416 1432 1437 1450 1456 2077 2123 2947 2959 3026 3043 3047 3054", "to_the_nearest_spectators_Å": ["H13–O(l) 2.43", "H13–O(l) 2.58", "N5–O(l) 2.72"], "structure_Å": "C1 0.00 0.00 2.63; H2 -0.14 -0.19 3.70; H3 0.57 0.93 2.49; H4 0.54 -0.84 2.17; N5 -1.35 0.16 1.97; C6 -2.08 1.32 2.60; H7 -3.06 1.45 2.11; H8 -2.22 1.13 3.67; H9 -1.49 2.24 2.45; Si10 -2.38 -1.40 2.34; H11 -1.40 -2.52 2.21; H12 -2.59 -1.18 3.81; H13 -4.15 -1.19 1.64; Si(s) -1.03 0.62 0.20; Si(s) -5.05 -0.74 0.37; O(l) -3.94 -1.13 -0.78; O(l) -5.15 0.90 0.52; O(l) -0.35 2.06 0.31"}}, "notes": ["SiH3N(CH3)2* is bound differently on the clean face (N to 1 Si; Si to 2 Mo and 2 Si; H to 1 Mo (×2)), so the two faces' values are of unlike states.", "The top's structure and vibrations were found without spin. Its single point has spin, which lowers it by 0.04 eV in rev-vdW-DF2.", "The two faces' tops are bound in unlike ways, so their difference includes a change of path.", "Where a top lies below the reactants or the products, the barrier is only the rise to the higher of those."], "doubts": ["The barrier to getting through the layer from the gas has no estimate here, and may be what limits this step.", "Some of these results are doubtful; see the notes after them."], "notes_on_the_results": {"doubts": ["SiH3N(CH3)2*, with the layer, moves an atom of the slab by about 1.72 Å, so it doesn't simply lie on the face as that was cut.", "On PET-MAD 26 of 112 starts of SiH3N(CH3)2* broke up, so it may split where it reaches the slab, as most of those starts put it in a ready hole in the layer. Its state is only the lowest that stayed whole.", "The top, with the layer, moves an atom of the slab by about 1.75 Å, so it doesn't simply lie on the face as that was cut."]}, "run_times": ["a search for a fragment's layers with the learned potential PET-MAD (104 atoms): 3,660 s on 16 vCPUs (AMD EPYC).", "anneals by molecular dynamics, and relaxations with a learned potential, and not DFT (94 atoms): 89 s on one shared H100.", "relaxations with a learned potential, and not DFT (94 atoms): 2 s on one shared H100.", "rev-vdW-DF2 relaxation of a slab in our DFT code, 5 runs (94 atoms): 78 to 160 s each on 16 vCPUs (AMD EPYC, Intel Xeon).", "rev-vdW-DF2 single point on a slab in our DFT code, with a search for lower electronic states, 4 runs (94 to 107 atoms): 28 to 2,946 s each on 16 vCPUs (AMD EPYC, Intel Xeon).", "a search for a fragment's poses with the learned potential PET-MAD (85 atoms): 787 s on 16 vCPUs (AMD EPYC).", "a search for a step's saddles with the learned potential PET-MAD, 2 runs (85 to 107 atoms): 1,006 to 1,920 s each on 16 vCPUs (AMD EPYC).", "a search for a fragment's poses among spectators with the learned potential PET-MAD (107 atoms): 1,088 s on 16 vCPUs (AMD EPYC).", "rev-vdW-DF2 search for a saddle and its ends in our DFT code, with the learned potential PET-MAD choosing the steps (107 atoms): 2,218 s on 16 vCPUs (Intel Xeon).", "r²SCAN+rVV10 single point on a slab in our DFT code, with a search for lower electronic states (94 atoms): 162 s on 16 vCPUs (AMD EPYC).", "optB88-vdW single point on a slab in our DFT code, with a search for lower electronic states (94 atoms): 94 s on 16 vCPUs (Intel Xeon).", "RPBE single point on a slab in our DFT code, with a search for lower electronic states (94 atoms): 142 s on 16 vCPUs (Intel Xeon).", "r²SCAN+rVV10 single point on a slab in our DFT code, with a search for lower electronic states (107 atoms): 404 s on 32 vCPUs (AMD EPYC).", "optB88-vdW single point on a slab in our DFT code, with a search for lower electronic states (107 atoms): 297 s on 32 vCPUs (Intel Xeon).", "RPBE single point on a slab in our DFT code, with a search for lower electronic states (107 atoms): 167 s on 32 vCPUs (AMD EPYC).", "rev-vdW-DF2 force constants of an adsorbate by finite differences in our DFT code, 3 runs (107 atoms): 448 to 819 s each on 16 vCPUs (AMD EPYC, Intel Xeon)."]}